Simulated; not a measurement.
{"formula": "La2CoIr3Ge4", "space_group": "P-4m2", "property": "Mössbauer parameters", "of": {"nucleus": "193Ir"}, "method": {"name": "r²SCAN", "program": "dft", "known_error": "These runs use the DFT code's usual PAW data, as the ground state did."}, "notes": ["The hyperfine field rests on the calculated magnetic order, leaves out its orbital and dipolar parts, which can be as large, and isn't given as a value. It has hardly been tested at this nucleus, and may be several times off.", "Spin–orbit coupling is left out, which can move the gradients at and beside Ir. In our tests it moved some heavy elements' by next to nothing, and Bi's in Bi₂Se₃ by over half.", "The gradients are those of the magnetic state, whose order, uneven filling of the orbitals or slight distortion can give a site a gradient or an asymmetry that the structure's symmetry forbids.", "The remaining notes are on the crystal's structure and ground state.", "r²SCAN puts the magnetic metals Cr, Fe and Co too low in energy beside many of their compounds, so one that has been made can seem unstable, most of all where that element is among its competing phases.", "r²SCAN can give a metal moments that are too large, or that the real one lacks, and can choose the wrong order."], "caution": "Some of these results are doubtful; see the notes after them.", "structure": {"cell": {"a": 4.328, "c": 9.879}, "sites": [["La", "2g", 0, 0.5, 0.2489], ["Co", "1a", 0, 0, 0], ["Ir", "1b", 0.5, 0.5, 0], ["Ir", "2g", 0, 0.5, 0.6269], ["Ge", "1c", 0.5, 0.5, 0.5], ["Ge", "1d", 0, 0, 0.5], ["Ge", "2g", 0, 0.5, 0.8786]], "relaxed_in": "r²SCAN", "starting_structure": "a calculated one from the Alexandria database"}, "values": {"sites": {"Ir1": {"isomer_shift_mm_per_s": 0.18, "quadrupole_splitting_mm_per_s": 2.3, "Vzz_1e21_V_per_m2": 14.9, "asymmetry": 0, "Vzz_axis": "along c", "contact_hyperfine_field_T": null}, "Ir2": {"isomer_shift_mm_per_s": 0.71, "quadrupole_splitting_mm_per_s": -0.84, "Vzz_1e21_V_per_m2": -5.43, "asymmetry": 0.21, "Vzz_axis": "along c (towards a neighbouring Ge)", "contact_hyperfine_field_T": null}}, "mean_isomer_shift_mm_per_s": 0.53}, "ground_state": {"method": "r²SCAN", "program": "dft", "energy_above_hull_meV_per_atom": 35, "magnetic_order": "antiferromagnetic"}, "notes_on_the_results": {"notes": ["The parameters are for atoms at rest. Velocities are for the γ ray of 73 keV. The splitting has the sign of eQVzz, for the ground level's tabulated quadrupole moment Q of +751 mb (Stone, IAEA, INDC(NDS)-0833, 2021). A site's number counts its element's sites in the structure's order.", "At Ir1 the calculation gives a contact hyperfine field of zero.", "At Ir2, a coarser mesh of k-points changes the quadrupole splitting by 0.04 mm/s.", "At Ir2 the calculation gives a contact hyperfine field of zero.", "By Löwdin's projections in the DFT code, Ir1's d orbitals hold 8.13 electrons, and dxy + dx²−y² − (dxz + dyz)/2 − dz² is −0.21, with z along the axis of Vzz; Ir2's d orbitals hold 8.11 electrons, and dxy + dx²−y² − (dxz + dyz)/2 − dz² is −0.06, with z along the axis of Vzz. These counts move charge from anions to cations, so they compare only between sites with like neighbours, and to about 0.03 electron. A positive imbalance makes Vzz more positive, but uneven p orbitals, which aren't counted, often outweigh it.", "The isomer shift is against Ir metal, from the density at the nucleus by a straight line that is fitted to the measured shifts of 7 sites. So few sites make the known error itself unsure, and five of them are complex ions, which we calculated in salts of our own choice."]}, "run_times": {"this_property": ["r²SCAN single point with electric field gradients (20 atoms, 512 k-points, spin-polarised): 7.7 min on 16 vCPUs (Intel Xeon).", "r²SCAN single point with electric field gradients on a coarser k-mesh as a check (20 atoms, 256 k-points, spin-polarised): 4.8 min on 4 vCPUs (Intel Xeon).", "r²SCAN single point (20 atoms, 256 k-points, spin-polarised): 1.9 min on 16 vCPUs (AMD EPYC).", "Together these used 2.9 vCPU-hours."]}}